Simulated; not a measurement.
{"formula": "MgMoF6", "space_group": "P-31c", "property": "relaxed structure and formation energy", "method": {"name": "r²SCAN+U (U = 2.7 eV on Mo)", "program": "dft", "known_error": "On oxides and halides with a U in our tests, it missed measured formation enthalpies by 0.03 eV per atom and volumes by 1% on average. Its competing phases and elements may have used any of our builds. Put on one zero, their energies agreed within 0.13 meV per atom in nine of ten, but about one magnetic run in fifty ended in another state."}, "notes": ["A learned potential took the relaxation's first steps, and DFT finished it. No distortion of lower symmetry was looked for, except any that an order of spins or orbitals brings, so the crystal may be unstable against one.", "The hull is built from a list of measured and predicted phases of these elements, in the same method. Most of those were relaxed by a learned potential and then loosely by DFT, which in a few left the potential's cell as it was.", "The energies of the metals with a U, and of O₂, F₂ and Cl₂, each have a shift that is fitted to measured formation enthalpies.", "In our tests on fluorides of Cr and Co, the method favoured the metal's higher valence by about 0.2 eV per metal atom, which bears on the energy above the hull.", "The formation energy is relative to hcp Mg, Mo's fitted energy and F₂'s fitted energy.", "The gap in r²SCAN+U may be too narrow, but a U on Mo or W can also open a gap in a crystal that is really a metal.", "r²SCAN+U can choose the wrong magnetic order, or give one to a crystal that really has none."], "caution": "Some of these results are doubtful; see the notes after them.", "values": {"formation_energy_eV_per_atom": -3.156, "energy_above_hull_meV_per_atom": 10, "band_gap_eV": 2.03, "gap_is_direct": true, "least_direct_gap_eV": 2.03, "density_g_per_cm3": 3.83, "volume_Å3_per_atom": 12.68, "magnetic_order": "antiferromagnetic", "kind_of_order_is_decided_in_this_method": false, "net_moment_μB_per_formula_unit": 0.0, "dimensions_of_bonding": 3, "is_polar": false, "nearest_neighbours_Å": {"Mo–F": 1.97, "Mg–F": 1.99}, "neighbours": {"Mg": "6 F at 1.99 Å [MgF₆ octahedron, angles 87 to 98°]", "Mo": "6 F at 1.97 Å [MoF₆ octahedron]", "F": "1 Mo at 1.97 Å and 1 Mg at 1.99 Å"}, "shortest_distances_of_other_pairs_Å": {"Mg–Mo": 3.72}, "lowest_mixture_of_other_formulas": [{"formula": "MgMo2F12", "space_group": "P-1", "share_of_atoms": 0.469, "formation_energy_eV_per_atom": -2.879, "structure_is_by_analogy": true}, {"formula": "MgF2", "space_group": "P4_2/mnm", "share_of_atoms": 0.281, "formation_energy_eV_per_atom": -3.849, "structure_is_from": "the Materials Project"}, {"formula": "MoF3", "space_group": "R-3c", "share_of_atoms": 0.25, "formation_energy_eV_per_atom": -2.795, "structure_is_from": "the Materials Project"}], "energy_above_that_mixture_meV_per_atom": -25}, "structure": {"cell": {"a": 4.968, "c": 9.491}, "sites": [["Mg", "2c", "1/3", "2/3", 0.25], ["Mo", "2b", 0, 0, 0], ["F", "12i", 0.0312, 0.3306, 0.1247]], "relaxed_in": "r²SCAN+U (U = 2.7 eV on Mo)", "before_relaxation": {"source": "a calculated one from the Alexandria database", "space_group": "P-31c", "cell": {"a": 5.122, "c": 9.648}, "sites": [["Mg", "2c", "1/3", "2/3", 0.25], ["Mo", "2b", 0, 0, 0], ["F", "12i", 0.042, 0.3321, 0.1245]]}}, "notes_on_the_results": {"notes": ["The lowest orders that were compared lie within 1 meV per magnetic atom of each other, so in this method the crystal would order only below about 10 K, if at all, unless other pairs of spins couple more strongly.", "Through its 6 F, Mg shares corners with 6 Mo. Through its 6 F, Mo shares corners with 6 Mg.", "The crystal lies 10 meV per atom above another structure of this formula, one from the Materials Project in space group R-3. That structure has a formation energy of −3.165 eV per atom and 13.1 Å³ per atom, and is listed with 8 atoms in its primitive cell. On its own mesh of k-points, that structure's gap is 2.0 eV in r²SCAN+U (a full calculation may find another magnetic order, and a gap that differs by about 1 eV).", "The magnetic order is undecided, since the lowest states are too close to rank with confidence.", "The gap depends on the order: in r²SCAN+U and on the same k-points, another state, with a net moment of 2.0 μB per formula unit, has a gap that is 0.17 eV narrower.", "Occupations of the d shells' natural orbitals, out of 1 for each spin, with U = 2.7 eV on Mo: Mo, majority 0.97 × 2, 0.28 × 2, 0.22 and minority 0.26 × 2, 0.18, 0.14 × 2.", "The electrons with a U may settle in several states, and this is the lowest that a search found in this cell.", "The band gap is direct, at M. The valence bands are as high at L, to within 0.01 eV. The conduction bands are as low at a point near k = (0.33, 0.33, 0.03), to within 0.01 eV. Here k is in the reciprocal axes of the conventional cell."]}, "run_times": {"relaxation_and_ground_state": ["The learned potential PET-MAD, first guess at the structure, which DFT may not use (16 atoms): 12 s on 4 vCPUs (AMD EPYC).", "r²SCAN+U single point, 8 runs (spin-polarised): from 9 s (16 atoms, 32 k-points, light settings) to 21 s (32 atoms, 32 k-points, light settings) on 4 vCPUs (AMD EPYC), summing to 93 s.", "r²SCAN+U single point, 6 runs (spin-polarised): from 9 s (32 atoms, 24 k-points, light settings) to 22 s (64 atoms, 16 k-points, light settings) on 16 vCPUs (AMD EPYC), summing to 74 s.", "r²SCAN+U search for the lowest filling of the orbitals, 2 runs (16 atoms, 18 k-points, spin-polarised, light settings): 7 to 97 s each on 4 vCPUs (AMD EPYC).", "r²SCAN+U relaxation (16 atoms, 75 k-points, spin-polarised, 6 steps): 11 s on 16 vCPUs (AMD EPYC).", "r²SCAN+U single point (16 atoms, 48 k-points, light settings): 7 s on 4 vCPUs (AMD EPYC).", "r²SCAN+U single point with band energies, 2 runs (16 atoms, 256 k-points, spin-polarised): 13 s (bands at 71 k-points) and 17 s (bands at 52 k-points) on 16 vCPUs (AMD EPYC).", "Together these used 45 vCPU-minutes."]}}